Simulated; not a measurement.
{"formula": "Ba2Pd6GaGe", "space_group": "C2/m", "property": "Bader charges", "method": {"name": "r²SCAN, with Bader's analysis of the density", "program": "our DFT code", "known_error": "In our tests on over 100 crystals, our DFT code's and VASP's mean charges of an element differed by 0.01 e in the median, and by about 0.3 e at most, in perchlorates, where our DFT code's match a calculation with all the electrons."}, "notes": ["Sites are numbered by element in the order of the structure's list, and are given only where an element's atoms differ by 0.05 e or more.", "A Bader charge is not an oxidation state: in a salt it's usually smaller, and in an alloy it also counts how the atoms share the space.", "Our own script averages the atoms' charges, and gives any maximum of the density on a bond between two like atoms of a non-metal or metalloid to those atoms.", "Electrons between the atoms, as in an electride, count as an atom's unless the density has a maximum there."], "values": {"mean_charges_e": {"Ba": 1.33, "Pd": -0.52, "Ga": 0.33, "Ge": 0.14}, "charges_of_unlike_sites_e": {"Pd1": -0.47, "Pd2": -0.55}, "mean_basin_volumes_Å3": {"Ba": 26.3, "Pd": 22.0, "Ga": 16.2, "Ge": 17.6}}, "structure": {"cell": {"a": 12.297, "b": 5.741, "c": 8.146, "beta": 130.63}, "sites": [["Ba", "4i", 0.2541, 0, 0.8057], ["Pd", "4i", 0.249, 0, 0.3695], ["Pd", "8j", 0.0297, 0.2449, 0.2858], ["Ga", "2a", 0, 0, 0], ["Ge", "2d", 0, 0.5, 0.5]], "relaxed_in": "r²SCAN", "starting_structure": "a calculated one from the Alexandria database"}, "ground_state": {"method": "r²SCAN", "program": "our DFT code", "energy_above_hull_meV_per_atom": 33, "magnetic_order": "none"}, "run_times": {"this_property": ["Our DFT code, r²SCAN single point with Bader charges (10 atoms, 486 k-points): 20 s on 16 vCPUs (AMD EPYC)."]}}